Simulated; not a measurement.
{"formula": "La4ZrZn5", "space_group": "P4/mmm", "property": "orbital make-up of the electronic states", "method": {"name": "r²SCAN, with Löwdin's projections of the states", "program": "our DFT code", "known_error": "In our tests on 61 crystals, our DFT code and VASP agreed within 0.05 eV on a centre and 1 point on a share nine times in ten, but another choice of orbitals often changes a share by 10 to 60% of itself, and typically moves a centre by 0.1 eV, or by 0.3 for an early metal's d and 0.7 for a metal's p."}, "notes": ["Our DFT code projects the states on free atoms' orbitals, made orthogonal by Löwdin's method, and our own script averages over energy, so counts and shares are approximate.", "A shell's centre is the mean energy of the middle 80% of its filled states, over all its element's atoms, and its marks are the means around their 10% and 90% points. Its count includes its share of the bonds, so a formally empty shell has one too.", "In our tests against measurement (in arXiv:1505.05245 and arXiv:2007.11150), r²SCAN put the d states of Zn and Cd 1.6 to 3.2 eV too high.", "Energies are from the Fermi level, and states are counted down to −12 eV, or −17 for La 5d, Zr 4d and Zn 3d. A shell may have gaps between its marks, so its centre is a mean and needn't be a level. Weight in a distant band can pull a mark far out, and the centre too.", "Densities of states are of both spins, and are converged to about 5%, except beside narrow peaks and in dips. Those at the Fermi level are averaged over about 0.1 eV, so beside a steep edge they take in its tail.", "The rest of the states lies in shells that aren't named, such as most elements' outer s, or in no orbital, as between the atoms. Most metals' empty p shells aren't projected on, so their neighbours' counts and shares take in part of that weight.", "The d shell of La is wide enough to take in part of the neighbours' states, so its weight in the filled states and at the Fermi level can be too high.", "The f shell of La is empty in the free atom, so its count is mixed in from other states, and its weight in the filled states and at the Fermi level depends much on the projection."], "caution": "The crystal's structure or ground state is in some doubt; see the notes after the results.", "values": {"filled_shells": {"La 5d": {"electrons_per_atom": 2.7, "centre_eV": -1.61, "lower_mark_eV": -4.5, "upper_mark_eV": -0.2}, "La 4f": {"electrons_per_atom": 0.2, "centre_eV": -1.0, "lower_mark_eV": -4.0, "upper_mark_eV": -0.1}, "Zr 4d": {"electrons_per_atom": 3.4, "centre_eV": -1.55, "lower_mark_eV": -4.7, "upper_mark_eV": -0.4}, "Zn 3d": {"electrons_per_atom": 9.9, "centre_eV": -7.23, "lower_mark_eV": -7.4, "upper_mark_eV": -7.1}}, "states_at_the_fermi_level_per_eV_per_atom": 0.89, "mean_states_per_eV_per_atom_in_ranges_from_the_fermi_level": {"−1.5 to 0 eV": 0.82, "−0.3 to 0 eV": 0.78, "0 to 0.3 eV": 1.03, "0 to 1.5 eV": 0.98}, "shares_at_the_fermi_level_percent": {"La 5d": 64, "Zr 4d": 9, "La 4f": 6, "Zn 3d": 1, "the rest": 20}, "states_at_the_fermi_level_per_eV_per_atom_of_its_element": {"La 5d": 1.44, "La 4f": 0.14, "Zr 4d": 0.79, "Zn 3d": 0.017}}, "structure": {"cell": {"a": 3.646, "c": 18.49}, "sites": [["La", "2g", 0, 0, 0.1849], ["La", "2g", 0, 0, 0.395], ["Zr", "1a", 0, 0, 0], ["Zn", "1d", 0.5, 0.5, 0.5], ["Zn", "2h", 0.5, 0.5, 0.0748], ["Zn", "2h", 0.5, 0.5, 0.2914]], "relaxed_in": "r²SCAN", "starting_structure": "a calculated one from the Alexandria database"}, "ground_state": {"method": "r²SCAN", "program": "our DFT code", "energy_above_hull_meV_per_atom": 39, "magnetic_order": "antiferromagnetic"}, "notes_on_the_results": {"notes": ["Within 1.5 eV of the Fermi level the density of states, per eV and atom and averaged over about 0.1 eV, is highest (1.53) at +1.15 eV. Within 1.5 eV of the Fermi level it is lowest (0.55) at +0.60 eV.", "The remaining notes are on the crystal's structure and ground state.", "DFT often gives a metal weak moments that the real one lacks, so this one's may not be real."]}, "run_times": {"this_property": ["Our DFT code, r²SCAN single point with density of states (20 atoms, 147 k-points, 676-point k-mesh for the density of states, spin-polarised): 77 s on 16 vCPUs (AMD EPYC)."]}}